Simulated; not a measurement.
{"formula": "Tl2AcScTe4", "space_group": "P2/m", "property": "orbital make-up of the electronic states", "method": {"name": "r²SCAN+rVV10, with Löwdin's projections of the states", "program": "our DFT code", "known_error": "In our tests on 61 crystals, our DFT code and VASP agreed within 0.05 eV on a centre and 1 point on a share nine times in ten, but another choice of orbitals often changes a share by 10 to 60% of itself, and typically moves a centre by 0.1 eV, or by 0.3 for an early metal's d and 0.7 for a metal's p."}, "notes": ["Our DFT code projects the states on free atoms' orbitals, made orthogonal by Löwdin's method, and our own script averages over energy, so counts and shares are approximate.", "A shell's centre is the mean energy of the middle 80% of its filled states, over all its element's atoms, and its marks are the means around their 10% and 90% points. Its count includes its share of the bonds, so a formally empty shell has one too.", "Energies are from the valence-band top, and states are counted down to −12 eV, or −17 for Tl 6s, Tl 6p, Sc 3d, Ac 6d, Te 5s and Te 5p. A shell may have gaps between its marks, so its centre is a mean and needn't be a level. Weight in a distant band can pull a mark far out, and the centre too.", "The shares of the highest filled and the lowest empty state are means over any states that are degenerate with them. Those within 0.3 eV can differ, since a flatter band nearby can outweigh that state.", "The rest of the states lies in shells that aren't named, such as most elements' outer s, or in no orbital, as between the atoms. Most metals' empty p shells aren't projected on, so their neighbours' counts and shares take in part of that weight.", "The d shells of Sc and Ac are wide enough to take in part of the neighbours' states, so their weight in the filled states can be too high.", "The f shell of Ac is empty in the free atom, so its count is mixed in from other states, and its weight in the filled states depends much on the projection.", "These states are calculated without spin–orbit coupling, which would split Te 5p and Tl 6p.", "The remaining notes are on the crystal's structure and ground state.", "Without spin–orbit coupling, a narrow gap in r²SCAN+rVV10 of a compound of Sb, Te, Hg or Tl can be too wide as well as too narrow.", "With spin–orbit coupling a gap in r²SCAN+rVV10 is usually too narrow, so it needn't be nearer the real one than the gap without."], "values": {"filled_shells": {"Tl 6s": {"electrons_per_atom": 1.9, "centre_eV": -5.4, "lower_mark_eV": -6.5, "upper_mark_eV": -1.6}, "Tl 6p": {"electrons_per_atom": 1.0, "centre_eV": null, "lower_mark_eV": null, "upper_mark_eV": -1.9}, "Sc 3d": {"electrons_per_atom": 1.6, "centre_eV": -2.5, "lower_mark_eV": null, "upper_mark_eV": -1.5}, "Ac 6d": {"electrons_per_atom": 2.0, "centre_eV": null, "lower_mark_eV": null, "upper_mark_eV": -1.6}, "Ac 5f": {"electrons_per_atom": 0.5, "centre_eV": -3.43, "lower_mark_eV": -10.6, "upper_mark_eV": -1.2}, "Te 5s": {"electrons_per_atom": 1.7, "centre_eV": -11.06, "lower_mark_eV": -11.8, "upper_mark_eV": -9.8}, "Te 5p": {"electrons_per_atom": 4.5, "centre_eV": -2.58, "lower_mark_eV": -4.5, "upper_mark_eV": -1.4}}, "shares_within_0.3_eV_of_the_valence_band_top_percent": {"Te 5p": 66, "Tl 6s": 22, "Ac 5f": 5, "Tl 6p": 2, "Sc 3d": 1, "Te 5s": 1, "Ac 6d": 1, "the rest": 1}, "shares_within_0.3_eV_of_the_conduction_band_bottom_percent": {"Sc 3d": 67, "Ac 6d": 16, "Te 5p": 6, "Tl 6p": 2, "Ac 5f": 1, "Te 5s": 1, "the rest": 7}, "shares_of_the_highest_filled_state_percent": {"Te 5p": 69, "Tl 6s": 23, "Ac 5f": 6, "Te 5s": 1, "the rest": 1}, "shares_of_the_lowest_empty_state_percent": {"Sc 3d": 56, "Ac 6d": 25, "Tl 6p": 6, "Te 5p": 5, "the rest": 8}}, "structure": {"cell": {"a": 7.86, "b": 4.499, "c": 8.428, "beta": 107.6}, "sites": [["Tl", "1a", 0, 0, 0], ["Tl", "1e", 0.5, 0.5, 0], ["Sc", "1f", 0, 0.5, 0.5], ["Ac", "1g", 0.5, 0, 0.5], ["Te", "2m", 0.211, 0, 0.7104], ["Te", "2n", 0.2304, 0.5, 0.2756]], "relaxed_in": "r²SCAN+rVV10", "starting_structure": "a calculated one from the Alexandria database"}, "ground_state": {"method": "r²SCAN+rVV10", "program": "our DFT code", "energy_above_hull_meV_per_atom": 57, "magnetic_order": "none"}, "notes_on_the_results": {"notes": ["Part of Tl 6p lies far down, among the s bands, which pull its lower mark down to −11.2 eV, and can pull its centre too, which comes out at −4.41 eV, so neither is given as a value.", "Part of Ac 6d lies far down, among the s bands, which pull its lower mark down to −11.1 eV, and can pull its centre too, which comes out at −3.78 eV, so neither is given as a value.", "Part of Sc 3d lies far down, among the s bands, which pull its lower mark down to −6.5 eV, so that isn't given as a value."]}, "run_times": {"this_property": ["Our DFT code, r²SCAN+rVV10 single point with density of states (8 atoms, 112 k-points, 728-point k-mesh for the density of states): 20 s on 16 vCPUs (AMD EPYC)."]}}